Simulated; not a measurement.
{"formula": "CaU2Si2O10(OH)2·5H2O", "space_group": "P2_1", "property": "effective masses", "method": {"name": "r²SCAN without spin–orbit coupling or phonons, as the bare bands' conductivity masses, averaged over each edge's carriers at 300 K", "program": "The DFT code and BoltzTraP2 26.3.1"}, "notes": ["A carrier's mass is the harmonic mean over directions.", "The distance to the next band is the least at one k-point, among the states within 0.1 eV of the edge.", "A density-of-states mass gives the effective density of states at 300 K, and can lie under the conductivity mass where a band isn't parabolic.", "Values are capped at 50 mₑ. A heavier mass is only rough, and the interpolation's noise can make it far too light.", "In reality an actinide's 5f bands are much changed by spin–orbit coupling and by correlation, which are left out, so the figures for any edge that is made of them are only a rough guide.", "Coordinates of k are in the reciprocal axes of the conventional cell.", "The remaining notes are on the crystal's structure and ground state.", "Where empty 5f levels set the gap, that in r²SCAN can be far narrower than a hybrid functional's, and we haven't tested it against measurement.", "With spin–orbit coupling a gap in r²SCAN is usually too narrow, so it needn't be nearer the real one than the gap without."], "caution": "Some of these results are doubtful; see the notes after them.", "values": {"electron_mass_mₑ": 44, "electron_masses_by_direction_mₑ": {"along b": 15, "along a": "over 50", "normal to the ab plane": "over 50"}, "electron_density_of_states_mass_mₑ": 15, "effective_density_of_conduction_states_at_300_K_per_cm3": 1.4e+21, "conduction_bottom_at": "Γ", "distance_to_the_next_conduction_band_eV": 0.0, "hole_mass_mₑ": 1.1, "hole_masses_by_direction_mₑ": {"along b": 0.45, "along a": 2.0, "normal to the ab plane": "over 50"}, "hole_density_of_states_mass_mₑ": 1.8, "effective_density_of_valence_states_at_300_K_per_cm3": 6.3e+19, "valence_top_at": "zone-boundary point k = (0.5, 0, 0)", "distance_to_the_next_valence_band_eV": 0.06}, "structure": {"cell": {"a": 6.676, "b": 7.012, "c": 15.833, "beta": 97.88}, "sites": [["Ca", "2a", 0.2319, 0.0024, 0.2322], ["U", "2a", 0.3637, 0.1107, 0.9937], ["U", "2a", 0.3655, 0.0444, 0.4952], ["H", "2a", 0.03, 0.674, 0.3404], ["H", "2a", 0.0322, 0.4772, 0.6279], ["H", "2a", 0.0761, 0.6656, 0.1218], ["H", "2a", 0.1485, 0.6739, 0.8231], ["H", "2a", 0.1843, 0.4194, 0.7095], ["H", "2a", 0.1765, 0.8889, 0.71], ["H", "2a", 0.2147, 0.5722, 0.1972], ["H", "2a", 0.2647, 0.4039, 0.3061], ["H", "2a", 0.2837, 0.9401, 0.7999], ["H", "2a", 0.4198, 0.2628, 0.7932], ["H", "2a", 0.4332, 0.2432, 0.6959], ["H", "2a", 0.4583, 0.3511, 0.2652], ["Si", "2a", 0.1578, 0.5459, 0.4674], ["Si", "2a", 0.1582, 0.6098, 0.9628], ["O", "2a", 0.026, 0.0374, 0.477], ["O", "2a", 0.0276, 0.1134, 0.9826], ["O", "2a", 0.0407, 0.4279, 0.6869], ["O", "2a", 0.0672, 0.6035, 0.8603], ["O", "2a", 0.0769, 0.5502, 0.3639], ["O", "2a", 0.1516, 0.6928, 0.1782], ["O", "2a", 0.2642, 0.8363, 0.7583], ["O", "2a", 0.3105, 0.3464, 0.256], ["O", "2a", 0.3124, 0.3662, 0.482], ["O", "2a", 0.3147, 0.4351, 0.9901], ["O", "2a", 0.3146, 0.7197, 0.4956], ["O", "2a", 0.3147, 0.7879, 0.9805], ["O", "2a", 0.357, 0.026, 0.3799], ["O", "2a", 0.357, 0.1209, 0.8777], ["O", "2a", 0.375, 0.0936, 0.1091], ["O", "2a", 0.3807, 0.0656, 0.6103], ["O", "2a", 0.4424, 0.3356, 0.7426]], "relaxed_in": "r²SCAN", "starting_structure": "a calculated one from the Materials Project"}, "ground_state": {"method": "r²SCAN", "program": "dft", "energy_above_hull_meV_per_atom": 0, "magnetic_order": "none"}, "notes_on_the_results": {"notes": ["The conduction band comes within 0.02 eV of its bottom at the zone-boundary point k = (0.5, 0, 0) too.", "Electrons, whose edge lies at Γ: 15.3 mₑ along b, 380 along a and over 24000 normal to the ab plane, with a harmonic mean of 44.1. Their band comes within 0.02 eV of that edge at the zone-boundary point k = (0.5, 0, 0), where the gap counts as direct. Their density-of-states mass, with all bands and valleys, is 14.9 mₑ. At the edge's own wavevector, the next band lies 0.10 eV higher. Among the states within 0.1 eV of the edge, that vertical distance falls to zero.", "Holes, whose edge lies at the zone-boundary point k = (0.5, 0, 0): 0.45 mₑ along b, 2.01 along a and over 4600 normal to the ab plane, with a harmonic mean of 1.10. Their density-of-states mass, with all bands and valleys, is 1.85 mₑ. At the edge's own wavevector, the next band lies 0.11 eV lower. Among the states within 0.1 eV of the edge, that vertical distance falls to about 0.06 eV.", "HSE06 puts a band edge in another valley, so the masses may differ from these.", "The remaining notes are on the crystal's structure and ground state.", "The ground state's band edges weren't searched for again with spin–orbit coupling, so its gap with that may be too wide."], "on_the_method": {"known_error": "We have no test on bands as narrow as its electrons', whose masses depend strongly on the functional, and whose real carriers often hop as small polarons."}}, "run_times": {"this_property": ["r²SCAN single point with band energies, 6 runs (68 atoms, 18 k-points): from 28 s (bands at 2 k-points) to 4.5 min (bands at 320 k-points) on 16 vCPUs (AMD EPYC), summing to 15 min.", "BoltzTraP2, band interpolation and Boltzmann transport (68 atoms, 18 bands, 396 irreducible k-points): 7 s on 4 vCPUs (AMD EPYC).", "Together these used 3.9 vCPU-hours."]}}